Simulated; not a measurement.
{"formula": "NaCu2NbS4", "space_group": "Ama2", "property": "spin–orbit splittings at the band edges", "method": {"name": "r²SCAN with spin–orbit coupling", "program": "dft", "known_error": "In our tests on 11 semiconductors with no atom heavier than tellurium, r²SCAN's split-off energies were typically 5% under the measured ones (in Carrier and Wei, arXiv:cond-mat/0403409), while its gaps are usually too narrow, and its spin splittings have had only one test against measurement (Sakano et al., arXiv:1205.3005)."}, "notes": ["The bands, and so the gap, were made self-consistent with spin–orbit coupling, with no atom moved.", "Coordinates of k are in the reciprocal axes of the conventional cell.", "The remaining notes are on the crystal's structure and ground state.", "r²SCAN puts Cu's and Ag's filled d levels too high, so such a compound's gap is typically 0.6 to 1.1 eV too narrow, and can close."], "values": {"r²SCAN_gap_without_the_coupling_eV": 1.92, "r²SCAN_gap_with_the_coupling_eV": 1.91, "valence_top_at": "zone-boundary point k = (0, 1, 0)", "conduction_bottom_at": "near k = (0, 0.02, 0.48)", "valence_spin_splitting_meV": 0, "valence_spin_splitting_coefficient_α_eV_Å": "under 0.05", "conduction_spin_splitting_meV": 0}, "structure": {"cell": {"a": 7.526, "b": 18.361, "c": 5.542}, "sites": [["Na", "4b", 0.25, 0.171, 0], ["Cu", "4a", 0, 0, 0.0813], ["Cu", "4b", 0.25, 0.3971, 0.0673], ["Nb", "4b", 0.25, 0.3896, 0.5653], ["S", "4b", 0.25, 0.2936, 0.3066], ["S", "4b", 0.25, 0.4958, 0.3324], ["S", "8c", 0.0045, 0.3962, 0.8142]], "relaxed_in": "r²SCAN", "starting_structure": "a calculated one from the Materials Project"}, "ground_state": {"method": "r²SCAN", "program": "dft", "energy_above_hull_meV_per_atom": 24, "magnetic_order": "none"}, "notes_on_the_results": {"notes": ["Without the coupling, neither edge is a threefold level that lies clear of the other bands, so no split-off energy is given.", "Spins at the valence edge: the band's two branches lie within 1 meV of each other. Near the zone-boundary point k = (0, 1, 0) they have no splitting that is linear in k, or one with a coefficient under 0.05 eV Å. The fit gives about 0.006, which is too small to be resolved here.", "Spins at the conduction edge: the band's two branches lie within 1 meV of each other. The edge lies 0.166 Å⁻¹ from the zone-boundary point k = (0, 0.5, 0.5), where time reversal makes them meet, and 4.7 meV lower than the band there. That is more than the splitting, so the edge has been moved by something else, and no linear coefficient describes it. Close to that point the band's branches part by 2αk, with α of 0.06 eV Å along [1 0 0], under 0.05 roughly along [0 0 1], and next to nothing at right angles to both, which doesn't count as the edge's."]}, "run_times": {"this_property": ["r²SCAN+SOC single point with band energies (16 atoms, 24 k-points, with a search for the band edges over many further k-points): 68 s on 16 vCPUs (AMD EPYC)."]}}